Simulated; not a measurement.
{"material": "AlN with Mg on 16.7% of the cation sites and Si on 16.7% of the cation sites, as a (0001) film at +3% biaxial strain", "wanted": "its permittivity, stiffness and piezoelectric constants", "series": ["AlN with 8 Mg on cation sites and 8 X on cation sites, in a cell of 48 formula units, as a film at +3% strain: the element X changes", "AlN with n Mg on cation sites and n Si on cation sites, in a cell of 48 formula units, as a film at +3% strain: the number n changes", "AlN with 8 Mg on cation sites and 8 Si on cation sites, in a cell of 48 formula units, as a film: the strain changes", "AlN with 8 X on cation sites and 8 Si on cation sites, in a cell of 48 formula units, as a film at +3% strain: the element X changes"], "method": "Plane-wave PAW DFT in our DFT code, at 0 K, in a neutral periodic cell of 48 formula units, Al32Mg8Si8N48, with a smooth cutoff centred at 570 eV (510 in HSE06). Structures were searched with the learned potential PET-MAD, and relaxed on the forces of r²SCAN+rVV10. The cations are in one fixed quasi-random arrangement. The film is a bulk cell with no surfaces, whose plane is held at this strain from the same composition's stress-free wurtzite phase (positive is tensile). Its height is free. Values in r²SCAN, PBEsol and LDA are each relaxed again in that functional, on its own lattice. Gaps are between the last filled and the first empty level on four k-points that include Γ, after a search for lower electronic states, and HSE06's are on the r²SCAN+rVV10 structures. Optical permittivities and Born charges are by perturbation theory, on k-points that our DFT code refines. The ions' harmonic response, the stiffness and the Berry phases are by finite differences on the k-point (¼, ¼, ¼).", "definitions": "Permittivities are relative and at fixed strain, stiffnesses are at fixed field, and piezoelectric constants are the proper ones. All are those of one domain, with no part from moving walls, hopping defects or a change of phase. Axis 3 is c, from a cation to the anion that it bonds along c, and the tensors are averaged about it. d33f = e33/C33 and e31f = e31 − e33·C13/C33 are a clamped film's, kt² = e33²/(e33² + ε₀·ε33·C33), and the sound speed is the longitudinal one at open circuit. Stiffnesses are the slopes of the stress in the strained state, and C13 is that of σ3. The effective polar frequency is that at which one vibration with all the Born charges' strength would give the ions' part of the permittivity. The shifts are means along axis 3, for a field or a strain along it, and linearity is tested only there. Coordinations are Hoppe's effective ones.", "known_errors": ["Mean errors of r²SCAN+rVV10 against measurements at room temperature, with marks that were set beforehand: undoped wurtzites' stiffness, 5% on 15 values (mark 10%); undoped wurtzites' piezoelectric constants, 17% on 6 values (mark 20%); undoped wurtzites' static permittivity, 8% on 5 values (mark 15%); AlScN's stiffness, 5% on 14 values (mark 10%) and 8% on 6 changes with doping (mark 50%); AlScN's piezoelectric constants e, 10% on 11 values (mark 20%) and 22% on 2 changes with doping (mark 50%); AlScN's piezoelectric constants d, 13% on 7 values (mark 30%); d33 in wurtzite alloys other than AlScN, 57% on 4 values (mark 30%), which misses; their gain in d33, 37% on 6 changes with doping (mark 50%); AlN alloys' coupling, 36% on 7 values (mark 30%) and 65% on 2 changes with doping (mark 50%), which misses; AlN alloys' sound speed, 6% on 5 values (mark 7%) and 20% on 3 changes with doping (mark 50%); AlN alloys' static permittivity, 19% on 8 values (mark 20%); wurtzites' optical permittivity, 12% on 11 values (mark 10%) and 37% on 5 changes with doping (mark 50%), which misses.", "For AlN and its alloys alone, the sizes were off by these amounts: static permittivity −35 to +15% (9 values); constants e −13 to +24% (14 values); constants d −22 to +28% (9 values); coupling −4 to +94% (7 values); stiffness −16 to +14% (19 values); optical permittivity −6 to −3% (3 values).", "Most alloys' measured values are films' or resonators', and laboratories differ by up to about half, so that error may not all be the method's. Strained films, GaN's piezoelectric constants and hosts other than AlN, GaN and ZnO weren't checked against measurements.", "Against denser k-meshes, in three alloys, the semilocal permittivities, stiffnesses and e33 moved by 0.2% at most, and the shears' e by under 2%.", "In 8 polar cells VASP, along our DFT code's patterns of shifts, differed on average by 12.6% in the ions' part of ε33, 1.2% in e33 and 0.3% in C33.", "In 12 nitride alloys, the standard deviation between two or three quasi-random arrangements was 0 to 8% in e33, 1 to 12% in d33f and 0 to 5% in ε33."], "phases": {"wurtzite": {"static_permittivity_33": {"r²SCAN+rVV10": 9.98, "r²SCAN": 9.98, "PBEsol": 10.79, "LDA": 10.51}, "static_permittivity_11": {"r²SCAN+rVV10": 8.8, "r²SCAN": 8.86, "PBEsol": 9.37, "LDA": 9.1}, "optical_permittivity_33": {"r²SCAN+rVV10": 4.45, "r²SCAN": 4.43, "PBEsol": 4.88, "LDA": 4.77}, "optical_permittivity_11": {"r²SCAN+rVV10": 4.33, "r²SCAN": 4.32, "PBEsol": 4.71, "LDA": 4.61}, "e33_C_per_m2": {"r²SCAN+rVV10": 2.09, "r²SCAN": 2.02, "PBEsol": 2.2, "LDA": 2.28}, "e31_C_per_m2": {"r²SCAN+rVV10": -0.41, "r²SCAN": -0.38, "PBEsol": -0.45, "LDA": -0.48}, "e15_C_per_m2": {"r²SCAN+rVV10": -0.1, "r²SCAN": -0.08, "PBEsol": -0.13, "LDA": -0.15}, "d33f_pm_per_V": {"r²SCAN+rVV10": 7.91, "r²SCAN": 7.61, "PBEsol": 9.24, "LDA": 9.21}, "e31f_C_per_m2": {"r²SCAN+rVV10": -1.23, "r²SCAN": -1.15, "PBEsol": -1.39, "LDA": -1.48}, "thickness_coupling_kt2_percent": {"r²SCAN+rVV10": 15.8, "r²SCAN": 14.8, "PBEsol": 17.5, "LDA": 18.4}, "C33_GPa": {"r²SCAN+rVV10": 264, "r²SCAN": 266, "PBEsol": 238, "LDA": 248}, "C11_GPa": {"r²SCAN+rVV10": 320, "r²SCAN": 318, "PBEsol": 297, "LDA": 314}, "C12_GPa": {"r²SCAN+rVV10": 92, "r²SCAN": 89, "PBEsol": 91, "LDA": 97}, "C13_GPa": {"r²SCAN+rVV10": 103, "r²SCAN": 100, "PBEsol": 102, "LDA": 108}, "C44_GPa": {"r²SCAN+rVV10": 123, "r²SCAN": 123, "PBEsol": 113, "LDA": 118}, "sound_speed_along_c_km_per_s": {"r²SCAN+rVV10": 10.05, "r²SCAN": 10.05, "PBEsol": 9.68, "LDA": 9.81}, "gap_eV": {"r²SCAN+rVV10": 3.26, "r²SCAN": 3.27, "PBEsol": 2.63, "LDA": 2.86, "HSE06": 4.05}, "lattice_constants_A": {"r²SCAN+rVV10": [3.21, 4.884], "r²SCAN": [3.214, 4.894], "PBEsol": [3.22, 4.887], "LDA": [3.193, 4.846]}, "what_explains_them_in_r²SCAN+rVV10": {"c_over_a": 1.522, "mean_u": 0.3908, "least_and_most_buckling_of_a_column_A": [0.33, 0.67], "volume_per_cation_site_A3": 21.79, "density_g_per_cm3": 3.104, "by_element": {"Al": {"coordination": 3.9, "bond_A": 1.91, "bader_charge_e": 2.49, "born_charge_11_33_e": [2.57, 2.74], "shift_against_N_pm_per_MV_per_cm": 0.25, "shift_against_N_pm_per_percent_of_strain": 1.19}, "Mg": {"coordination": 3.9, "bond_A": 2.067, "bader_charge_e": 1.7, "born_charge_11_33_e": [1.83, 2.02], "shift_against_N_pm_per_MV_per_cm": 0.31, "shift_against_N_pm_per_percent_of_strain": 1.72}, "Si": {"coordination": 3.9, "bond_A": 1.786, "bader_charge_e": 3.12, "born_charge_11_33_e": [3.1, 3.17], "shift_against_N_pm_per_MV_per_cm": 0.19, "shift_against_N_pm_per_percent_of_strain": 0.76}, "N": {"coordination": 3.6, "bond_A": 1.893, "bader_charge_e": -2.47, "born_charge_11_33_e": [-2.53, -2.69]}}, "mean_stress_in_the_plane_GPa": 11.6, "effective_polar_frequency_11_33_per_cm": [598, 570], "ions'_part_of_the_permittivity_33": {"linear": 5.53, "between fields of ±1 MV/cm": 5.53}, "with_the_ions_clamped": {"e33_C_per_m2": -0.27, "C33_GPa": 412}, "ions'_part_of_e33_C_per_m2": {"linear": 2.36, "between strains of ±0.5%": 2.36}}}}, "changes": {"from": "AlN with Mg on 16.7% of the cation sites and Si on 16.7% of the cation sites, as a (0001) film at 0% biaxial strain", "the wurtzite phase's static permittivity along c": {"r²SCAN+rVV10": 0.61, "r²SCAN": 0.57, "PBEsol": 0.73, "LDA": 0.73, "methods_agree_on_the_sign": "yes"}, "the wurtzite phase's e33, in C/m²": {"r²SCAN+rVV10": 0.64, "r²SCAN": 0.63, "PBEsol": 0.69, "LDA": 0.69, "methods_agree_on_the_sign": "yes"}, "the wurtzite phase's d33 with its plane clamped, in pm/V": {"r²SCAN+rVV10": 3.75, "r²SCAN": 3.6, "PBEsol": 4.52, "LDA": 4.5, "methods_agree_on_the_sign": "yes"}, "the wurtzite phase's thickness coupling kt², in %": {"r²SCAN+rVV10": 9.0, "r²SCAN": 8.5, "PBEsol": 10.1, "LDA": 10.5, "methods_agree_on_the_sign": "yes"}, "the wurtzite phase's C33, in GPa": {"r²SCAN+rVV10": -84, "r²SCAN": -81, "PBEsol": -83, "LDA": -88, "methods_agree_on_the_sign": "yes"}}, "r²SCAN+rVV10_structure_of_the_wurtzite_phase": {"cell_A": [[9.629, 0.0, 0.0], [0.0, 11.119, 0.0], [0.0, 0.0, 9.768]], "fractional_positions": {"Al": "0.9977 0.9943 0.0006; 0.1698 0.2479 0.0023; 0.0039 0.1641 0.2498; 0.9997 0.9972 0.5012; 0.1686 0.2511 0.5032; 0.0009 0.1666 0.7502; 0.1621 0.4162 0.7463; 0.9925 0.6665 0.2480; 0.1688 0.9168 0.2486; 0.0048 0.5009 0.5025; 0.9988 0.6654 0.7489; 0.1644 0.9120 0.7508; 0.3304 0.1637 0.2494; 0.4976 0.4205 0.2492; 0.4982 0.2490 0.5027; 0.3322 0.5035 0.0023; 0.4989 0.7449 0.9972; 0.5038 0.9230 0.2510; 0.5082 0.7554 0.5012; 0.5022 0.9118 0.7558; 0.8363 0.2538 0.9972; 0.6662 0.1690 0.2499; 0.6668 0.0018 0.5020; 0.8348 0.2466 0.5017; 0.6642 0.1713 0.7498; 0.8362 0.4180 0.7466; 0.6670 0.4991 0.9985; 0.8280 0.9198 0.2529; 0.6656 0.5012 0.5025; 0.8337 0.7542 0.5036; 0.6682 0.6655 0.7512; 0.8349 0.9210 0.7533", "Mg": "0.1669 0.4136 0.2441; 0.3362 0.9970 0.9876; 0.3352 0.9973 0.5011; 0.3369 0.1657 0.7467; 0.5021 0.4159 0.7468; 0.3343 0.6716 0.7426; 0.6660 0.0041 0.9940; 0.8265 0.7524 0.9922", "Si": "0.0009 0.4995 0.0014; 0.1706 0.7421 0.0013; 0.1557 0.7500 0.5008; 0.4986 0.2579 0.0051; 0.3357 0.6620 0.2521; 0.3258 0.4953 0.5067; 0.8336 0.4182 0.2513; 0.6693 0.6653 0.2558", "N": "0.9991 0.9958 0.1970; 0.1647 0.2389 0.1922; 0.0006 0.1655 0.4434; 0.1723 0.4240 0.4517; 0.0033 0.0014 0.6936; 0.1536 0.2564 0.6948; 0.0017 0.1657 0.9473; 0.1565 0.4226 0.9538; 0.9781 0.5022 0.1846; 0.1761 0.7384 0.1889; 0.0060 0.6671 0.4417; 0.1529 0.8953 0.4392; 0.9984 0.5021 0.6934; 0.1511 0.7506 0.6768; 0.0203 0.6527 0.9503; 0.1517 0.8896 0.9483; 0.3335 0.9959 0.2074; 0.5022 0.2562 0.1914; 0.3327 0.1796 0.4413; 0.4881 0.4298 0.4449; 0.3311 0.9833 0.7131; 0.5121 0.2472 0.6857; 0.3461 0.1878 0.9589; 0.4983 0.4149 0.9650; 0.3425 0.5150 0.1959; 0.5014 0.7334 0.2049; 0.3190 0.6629 0.4385; 0.5147 0.9102 0.4403; 0.3210 0.4971 0.6813; 0.5155 0.7502 0.6867; 0.3230 0.6679 0.9545; 0.5052 0.8992 0.9462; 0.6687 0.0059 0.2051; 0.8337 0.2661 0.1953; 0.6688 0.1722 0.4416; 0.8373 0.4192 0.4320; 0.6690 0.0037 0.6979; 0.8355 0.2524 0.6959; 0.6584 0.1939 0.9482; 0.8466 0.4254 0.9453; 0.6772 0.5039 0.2027; 0.8196 0.7451 0.2084; 0.6691 0.6637 0.4354; 0.8341 0.9168 0.4482; 0.6824 0.5052 0.6892; 0.8357 0.7496 0.6982; 0.6529 0.6544 0.9431; 0.8425 0.9233 0.9399"}}, "run_times": ["one phase's search with PET-MAD, and its r²SCAN+rVV10 relaxations in our DFT code, 2 runs (96 atoms): 197 to 294 s each on 4 vCPUs (AMD EPYC).", "one phase's r²SCAN+rVV10 relaxations in our DFT code as a clamped film, with starts and steps from PET-MAD (96 atoms): 145 s on 8 vCPUs (Intel Xeon).", "r²SCAN+rVV10 relaxations and responses to fields and strains, for 1 phase, in our DFT code (96 atoms): 1,486 s on 16 vCPUs (Intel Xeon).", "the phases relaxed again in r²SCAN, in our DFT code, with steps from PET-MAD (96 atoms): 156 s on 8 vCPUs (Intel Xeon).", "r²SCAN relaxations and responses to fields and strains, for 1 phase, in our DFT code (96 atoms): 455 s on 16 vCPUs (AMD EPYC).", "the phases relaxed again in PBEsol, in our DFT code, with steps from PET-MAD (96 atoms): 75 s on 8 vCPUs (Intel Xeon).", "PBEsol relaxations and responses to fields and strains, for 1 phase, in our DFT code (96 atoms): 359 s on 16 vCPUs (AMD EPYC).", "the phases relaxed again in LDA, in our DFT code, with steps from PET-MAD (96 atoms): 51 s on 8 vCPUs (AMD EPYC).", "LDA relaxations and responses to fields and strains, for 1 phase, in our DFT code (96 atoms): 571 s on 16 vCPUs (AMD EPYC).", "HSE06 single points in our DFT code, with a search for lower electronic states (96 atoms): 11 s on one H100."]}